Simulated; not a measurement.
{"formula": "MnPdAs", "space_group": "P-62m", "property": "Bader charges", "method": {"name": "r²SCAN, with Bader's analysis of the density", "program": "our DFT code", "known_error": "In our tests on over 100 crystals, our DFT code's and VASP's mean charges of an element differed by 0.01 e in the median, and by about 0.3 e at most, in perchlorates, where our DFT code's match a calculation with all the electrons."}, "notes": ["Sites are numbered by element in the order of the structure's list, and are given only where an element's atoms differ by 0.05 e or more.", "A Bader charge is not an oxidation state: in a salt it's usually smaller, and in an alloy it also counts how the atoms share the space.", "Our own script averages the atoms' charges, and gives any maximum of the density on a bond between two like atoms of a non-metal or metalloid to those atoms.", "Electrons between the atoms, as in an electride, count as an atom's unless the density has a maximum there.", "The remaining notes are on the crystal's structure and ground state.", "A non-collinear magnetic order, of which none was calculated, may be lower.", "r²SCAN can give a metal moments that are too large, or that the real one lacks, and can choose the wrong order.", "r²SCAN's large moments on Mn made several metals' volumes over 5% too large in our tests."], "caution": "The crystal's structure or ground state is in some doubt; see the notes after the results.", "values": {"mean_charges_e": {"Mn": 1.0, "Pd": -0.37, "As": -0.62}, "charges_of_unlike_sites_e": {"As1": -0.42, "As2": -0.73}, "mean_basin_volumes_Å3": {"Mn": 12.1, "Pd": 17.5, "As": 18.8}}, "structure": {"cell": {"a": 6.66, "c": 3.781}, "sites": [["Mn", "3f", 0.4046, 0, 0], ["Pd", "3g", 0.7376, 0, 0.5], ["As", "1a", 0, 0, 0], ["As", "2d", "1/3", "2/3", 0.5]], "relaxed_in": "r²SCAN", "starting_structure": "a calculated one from the Materials Project"}, "ground_state": {"method": "r²SCAN", "program": "our DFT code", "energy_above_hull_meV_per_atom": 30, "magnetic_order": "ferromagnetic", "kind_of_order_is_decided_in_this_method": false}, "notes_on_the_results": {"notes": ["The remaining notes are on the crystal's structure and ground state.", "The magnetic order is undecided, since the lowest states are too close to rank with confidence."]}, "run_times": {"this_property": ["Our DFT code, r²SCAN single point with Bader charges (9 atoms, 1,024 k-points, spin-polarised): 47 s on 16 vCPUs (AMD EPYC)."]}}